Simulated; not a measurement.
{"formula": "Zn2Sn2As3N", "space_group": "C2", "property": "Mössbauer parameters", "of": {"nucleus": "119Sn"}, "method": {"name": "r²SCAN", "program": "dft", "known_error": "In our tests its isomer shifts missed 27 measured ones by 0.12 mm/s on average, and its splittings were typically a quarter off, and too large for tin(II)."}, "notes": ["The parameters are for atoms at rest. Velocities are for the γ ray of 23.87 keV. The splitting has the sign of eQVzz, for the excited level's tabulated quadrupole moment Q of −132 mb (Stone, IAEA, INDC(NDS)-0833, 2021).", "The isomer shift is against CaSnO₃ or SnO₂, from the density at the nucleus by a straight line that is fitted to the measured shifts of 27 sites. How well it ranks similar crystals hasn't been tested.", "Spin–orbit coupling is left out, which can move the gradients at and beside Sn. In our tests it moved some heavy elements' by next to nothing, and Bi's in Bi₂Se₃ by over half."], "caution": "The crystal's structure or ground state is in some doubt; see the notes after the results.", "structure": {"cell": {"a": 12.356, "b": 5.621, "c": 5.576, "beta": 116.45}, "sites": [["Zn", "4c", 0.1066, 0, 0.8103], ["Sn", "4c", 0.1169, 0.4271, 0.3949], ["As", "2a", 0, 0.7284, 0], ["As", "4c", 0.2488, 0.7098, 0.7829], ["N", "2b", 0, 0.2142, 0.5]], "relaxed_in": "r²SCAN", "starting_structure": "a calculated one from the Open Quantum Materials Database"}, "values": {"sites": {"Sn": {"isomer_shift_mm_per_s": 1.7, "quadrupole_splitting_mm_per_s": 0.42, "Vzz_1e21_V_per_m2": -4.85, "asymmetry": 0.58, "Vzz_axis": "at 80° to its shortest bond (to N)"}}}, "ground_state": {"method": "r²SCAN", "program": "dft", "energy_above_hull_meV_per_atom": 92, "magnetic_order": "none"}, "notes_on_the_results": {"notes": ["By Löwdin's projections, Sn's valence shell holds 1.26 s and 2.09 p electrons, of which the p orbital along the axis of Vzz holds 0.74 electrons, and the two across it 0.67 each on average. These counts move charge from anions to cations, so they compare only between sites with like neighbours, and to about 0.03 electron. In our tests an imbalance of under 0.2 electron followed the gradient poorly. In a few test crystals an s electron was worth about +3.6 mm/s of shift, and a p electron −0.4.", "The remaining notes are on the crystal's structure and ground state.", "The ground state's bands, in r²SCAN, touch or overlap only slightly, and that functional can close a real gap."]}, "run_times": {"this_property": ["r²SCAN single point with electric field gradients, 2 runs (8 atoms): 21 s (1,024 k-points) and 58 s (2,592 k-points) on 16 vCPUs (AMD EPYC).", "r²SCAN single point (8 atoms, 576 k-points): 20 s on 16 vCPUs (AMD EPYC).", "Together these used 26 vCPU-minutes."]}}